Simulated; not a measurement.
{"formula": "YZrIn2", "space_group": "Pmmm", "property": "orbital make-up of the electronic states", "method": {"name": "r²SCAN, with Löwdin's projections of the states", "program": "our DFT code", "known_error": "In our tests on 61 crystals, our DFT code and VASP agreed within 0.05 eV on a centre and 1 point on a share nine times in ten, but another choice of orbitals often changes a share by 10 to 60% of itself, and typically moves a centre by 0.1 eV, or by 0.3 for an early metal's d and 0.7 for a metal's p."}, "notes": ["Our DFT code projects the states on free atoms' orbitals, made orthogonal by Löwdin's method, and our own script averages over energy, so counts and shares are approximate.", "A shell's centre is the mean energy of the middle 80% of its filled states, over all its element's atoms, and its marks are the means around their 10% and 90% points. Its count includes its share of the bonds, so a formally empty shell has one too.", "Energies are from the Fermi level, and states are counted down to −17 eV. A shell may have gaps between its marks, so its centre is a mean and needn't be a level. Weight in a distant band can pull a mark far out, and the centre too.", "Densities of states are of both spins, and are converged to about 5%, except beside narrow peaks and in dips. Those at the Fermi level are averaged over about 0.1 eV, so beside a steep edge they take in its tail.", "The rest of the states lies in shells that aren't named, such as most elements' outer s, or in no orbital, as between the atoms. Most metals' empty p shells aren't projected on, so their neighbours' counts and shares take in part of that weight.", "The d shell of Y is wide enough to take in part of the neighbours' states, so its weight in the filled states and at the Fermi level can be too high.", "These states are calculated without spin–orbit coupling, which would split In 5p.", "The remaining notes are on the crystal's structure and ground state.", "r²SCAN can give a metal moments that are too large, or that the real one lacks, and can choose the wrong order."], "caution": "The crystal's structure or ground state is in some doubt; see the notes after the results.", "values": {"filled_shells": {"Y 4d": {"electrons_per_atom": 2.2, "centre_eV": -1.91, "lower_mark_eV": -5.4, "upper_mark_eV": -0.3}, "Zr 4d": {"electrons_per_atom": 3.1, "centre_eV": -1.52, "lower_mark_eV": -4.6, "upper_mark_eV": -0.2}, "In 5s": {"electrons_per_atom": 1.1, "centre_eV": -5.96, "lower_mark_eV": -7.9, "upper_mark_eV": -3.0}, "In 5p": {"electrons_per_atom": 2.2, "centre_eV": -2.47, "lower_mark_eV": -6.0, "upper_mark_eV": -0.8}}, "states_at_the_fermi_level_per_eV_per_atom": 0.53, "mean_states_per_eV_per_atom_in_ranges_from_the_fermi_level": {"−1.5 to 0 eV": 0.71, "−0.3 to 0 eV": 0.64, "0 to 0.3 eV": 0.5, "0 to 1.5 eV": 0.62}, "shares_at_the_fermi_level_percent": {"Zr 4d": 45, "Y 4d": 28, "In 5p": 19, "In 5s": 3, "the rest": 4}, "states_at_the_fermi_level_per_eV_per_atom_of_its_element": {"Y 4d": 0.6, "Zr 4d": 0.97, "In 5s": 0.034, "In 5p": 0.2}}, "structure": {"cell": {"a": 3.265, "b": 4.415, "c": 6.668}, "sites": [["Y", "1a", 0, 0, 0], ["Zr", "1c", 0, 0, 0.5], ["In", "2t", 0.5, 0.5, 0.2671]], "relaxed_in": "r²SCAN", "starting_structure": "a calculated one from the Alexandria database"}, "ground_state": {"method": "r²SCAN", "program": "our DFT code", "energy_above_hull_meV_per_atom": 43, "magnetic_order": "antiferromagnetic", "kind_of_order_is_decided_in_this_method": false}, "notes_on_the_results": {"notes": ["Within 1.5 eV of the Fermi level the density of states, per eV and atom and averaged over about 0.1 eV, is highest (1.09) at −1.45 eV. It stays above half of that from −2.63 to −0.73 eV, which reaches beyond those 1.5 eV. Within 1.5 eV of the Fermi level it is lowest (0.46) at +0.25 eV.", "The remaining notes are on the crystal's structure and ground state.", "The magnetic order is undecided, since the lowest states are too close to rank with confidence."]}, "run_times": {"this_property": ["Our DFT code, r²SCAN single point with density of states (8 atoms, 264 k-points, 1,600-point k-mesh for the density of states, spin-polarised): 39 s on 16 vCPUs (AMD EPYC)."]}}